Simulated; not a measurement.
{"formula": "Fr2Pu3S6", "space_group": "C2/m", "property": "magnetic ground state among collinear orders", "method": {"name": "r²SCAN+rVV10", "program": "dft", "known_error": "On compounds of Ce, Yb and the actinides in our tests, it told rightly whether a magnet has a net moment or is an antiferromagnet in 29 of 41, and gave moments to 30 of 43 that have no magnetic order."}, "notes": ["The moments are spins alone, and a site's is that within a sphere whose radius is about 0.4 of its atom's shortest bond.", "A label such as Pu1 counts that element's sites, in the structure's order.", "The values with spin–orbit coupling rest on a further run, with no atom moved and the spins started along c. All the others leave it out. A small change in an actinide's spin doesn't show that the coupling matters little.", "The polarisation is averaged over about 0.1 eV.", "Nearly all the compounds of Fr from which the hull is built are copies of like elements' compounds, so a missing competing phase is likelier than usual.", "A partly filled 5f shell has several states in r²SCAN, and a calculation can end in one that is up to 0.1 eV per atom above the lowest, with another gap and another ranking of the magnetic orders. In our tests, r²SCAN's volumes for metals with moments on plutonium ran from 6% too small to 10% too large.", "The moments on plutonium are the spins alone, without the orbital moment, which opposes the spin and is usually as large or larger. The real moments on plutonium, and their order, may be quite different, and in many such metals they vanish. With five 5f electrons plutonium's real moment is about 1 μB at most, and with six it is zero, so a larger spin here doesn't mean a larger real moment.", "r²SCAN+rVV10 can give a metal moments that are too large, or that the real one lacks, and can choose the wrong order."], "caution": "Some of these results are doubtful; see the notes after them.", "structure": {"cell": {"a": 7.13, "b": 12.205, "c": 8.591, "beta": 105.37}, "sites": [["Fr", "4g", 0, 0.1675, 0], ["Pu", "2c", 0, 0, 0.5], ["Pu", "4h", 0, 0.3347, 0.5], ["S", "4i", 0.2735, 0, 0.3236], ["S", "8j", 0.2244, 0.1697, 0.6724]], "relaxed_in": "r²SCAN+rVV10", "starting_structure": "a guess, made by putting other elements into another crystal's structure, with its cell estimated from like compounds, by learned potentials and a fit to DFT's volumes"}, "values": {"magnetic_order": "ferromagnetic", "kind_of_order_is_decided_in_this_method": true, "net_moment_μB_per_formula_unit": 14.0, "magnetisation_T": 0.45, "site_moments_μB": {"Pu1": 4.63, "Pu2": 4.45, "S1": -0.09, "S2": -0.1}, "spin_polarisation_at_fermi_level_percent": 100, "whole_band_gap_of_the_insulating_spin_eV": 3.35, "with_spin_orbit": {"sizes_of_spin_moments_μB": {"Pu": {"from": 4.27, "to": 4.42}}, "net_spin_moment_μB_per_formula_unit": 13.55}, "without_it_on_the_same_k_points": {"sizes_of_spin_moments_μB": {"Pu": {"from": 4.45, "to": 4.63}}, "net_spin_moment_μB_per_formula_unit": 14.0}, "list_of_orders": [{"order": "parallel spins", "energy_meV_per_magnetic_atom": 0}, {"order": "spins opposed in none of the Pu2–Pu2 pairs at 4.07 Å, none of the Pu1–Pu2 pairs at 4.10 Å and all of the Pu1–Pu1 pairs at 8.58 Å", "energy_meV_per_magnetic_atom": 0.1}, {"order": "spins opposed in none of the Pu2–Pu2 pairs at 4.07 Å, 1/3 of the Pu1–Pu2 pairs at 4.10 Å and none of the Pu1–Pu1 pairs at 8.58 Å", "energy_meV_per_magnetic_atom": 8.4}, {"order": "spins opposed in all of the Pu2–Pu2 pairs at 4.07 Å, 1/3 of the Pu1–Pu2 pairs at 4.10 Å and none of the Pu1–Pu1 pairs at 8.58 Å", "energy_meV_per_magnetic_atom": 11.6}]}, "ground_state": {"method": "r²SCAN+rVV10", "program": "dft", "energy_above_hull_meV_per_atom": 0}, "notes_on_the_results": {"notes": ["By their coarse meshes of k-points, the list's energies can be several meV off.", "This is the lowest state found from 15 collinear starts. The list's distances and energies, per Pu, are from rougher runs with fewer k-points, on the structure relaxed from parallel spins. With the full k-points, and relaxed only where that promised a gain, the best other state lies 7.4 meV per Pu higher. The list leaves out further states, from +21 up.", "It is a half-metal, with its gap in the minority spin. DFT can miss strong correlation in the 5f bands of plutonium, so the real states at the Fermi level may be quite different.", "Spin–orbit coupling takes the ground state's density of states at the Fermi level from 0.49 to 0.82 per eV per atom. So large a change may come from a sharp peak, and is then unreliable."]}}